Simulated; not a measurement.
{"formula": "CaNi2Rh3", "space_group": "P6/mmm", "property": "Bader charges", "method": {"name": "r²SCAN, with Bader's analysis of the density", "program": "our DFT code", "known_error": "In our tests on over 100 crystals, our DFT code's and VASP's mean charges of an element differed by 0.01 e in the median, and by about 0.3 e at most, in perchlorates, where our DFT code's match a calculation with all the electrons."}, "notes": ["A Bader charge is not an oxidation state: in a salt it's usually smaller, and in an alloy it also counts how the atoms share the space.", "Our own script averages the atoms' charges, and gives any maximum of the density on a bond between two like atoms of a non-metal or metalloid to those atoms.", "Electrons between the atoms, as in an electride, count as an atom's unless the density has a maximum there."], "values": {"mean_charges_e": {"Ca": 1.42, "Ni": -0.03, "Rh": -0.45}, "mean_basin_volumes_Å3": {"Ca": 12.7, "Ni": 12.7, "Rh": 18.2}}, "structure": {"cell": {"a": 5.192, "c": 3.974}, "sites": [["Ca", "1a", 0, 0, 0], ["Ni", "2c", "1/3", "2/3", 0], ["Rh", "3g", 0.5, 0, 0.5]], "relaxed_in": "r²SCAN", "starting_structure": "a calculated one from the Alexandria database"}, "ground_state": {"method": "r²SCAN", "program": "our DFT code", "energy_above_hull_meV_per_atom": 96, "magnetic_order": "none"}, "run_times": {"this_property": ["Our DFT code, r²SCAN single point with Bader charges (6 atoms, 1,300 k-points): 16 s on 4 vCPUs (AMD EPYC)."]}}